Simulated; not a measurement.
{"material": "amorphous Si₁₅Ge₆Se₅₄Te₂₅", "nominal_atomic_percent": {"Ge": 6.0, "Se": 54.0, "Si": 15.0, "Te": 25.0}, "how_its_cells_were_made": "A learned potential (a NEP) cooled 6 melts of about 100 atoms (starting temperature 1200 K) at 0.7 K/ps, under 0.3 GPa, and another, PET-MAD, annealed them. VASP, in r²SCAN+rVV10 without spin, then relaxed each glass's atoms and volume at 0 K. The melts were cooled under a load, which was chosen to bring six trial glasses near their measured densities. So fast a quench leaves more disorder than a real glass has, and the composition may really crystallise or unmix.", "cell": "Number 4 of 6. One cell's values scatter about the glass's.", "atoms_in_the_cell": {"Ge": 6, "Se": 54, "Si": 15, "Te": 25}, "structure": {"method": "A learned potential's quench, last relaxed in r²SCAN+rVV10 by our DFT code.", "cubic_cell_side_angstrom": 14.842, "positions_angstrom": {"Ge": [[0.19, 0.09, 0.02], [3.28, 5.69, 3.73], [4.1, 8.03, 10.19], [10.47, 13.56, 6.56], [7.57, 0.49, 7.03], [0.1, 2.83, 12.37]], "Se": [[1.76, 7.92, 10.34], [13.91, 7.04, 1.72], [10.32, 7.38, 0.55], [4.87, 7.88, 7.91], [14.2, 4.31, 13.97], [8.38, 7.65, 9.36], [7.64, 4.32, 14.07], [5.51, 9.78, 11.03], [9.23, 2.01, 6.2], [5.76, 1.38, 8.23], [8.51, 9.2, 2.92], [8.52, 13.37, 7.92], [13.91, 12.97, 3.94], [12.71, 14.8, 14.4], [0.86, 10.56, 6.29], [6.76, 11.0, 5.47], [2.56, 13.23, 4.07], [4.66, 9.57, 2.65], [5.45, 0.76, 1.39], [5.78, 11.42, 14.3], [2.79, 12.19, 12.19], [10.79, 4.83, 8.3], [0.57, 1.08, 2.14], [1.68, 7.17, 4.72], [12.06, 12.06, 7.39], [14.79, 9.31, 13.55], [6.31, 14.71, 5.06], [8.92, 7.28, 5.88], [6.95, 12.53, 2.29], [8.14, 1.38, 10.91], [5.22, 6.04, 10.92], [2.88, 0.08, 9.78], [1.42, 0.96, 13.08], [6.09, 13.03, 10.4], [3.41, 11.47, 8.5], [12.18, 6.67, 8.88], [6.6, 7.72, 14.78], [7.12, 4.68, 7.94], [4.29, 1.2, 11.43], [14.62, 11.34, 9.88], [9.17, 10.45, 14.16], [11.23, 0.95, 6.88], [1.12, 9.82, 2.17], [9.82, 13.17, 4.3], [1.76, 4.07, 11.12], [2.53, 3.45, 3.68], [1.07, 12.79, 0.57], [2.8, 6.35, 1.47], [0.74, 13.93, 7.31], [12.81, 3.51, 2.39], [11.12, 2.61, 12.27], [3.32, 8.93, 13.99], [5.34, 6.12, 4.74], [12.38, 10.53, 1.26]], "Si": [[5.16, 9.42, 0.41], [14.18, 9.18, 0.93], [8.94, 6.06, 7.81], [11.13, 9.37, 14.58], [8.48, 8.72, 0.7], [7.57, 12.89, 4.45], [6.66, 10.47, 3.25], [6.15, 0.47, 10.3], [1.17, 11.83, 8.18], [6.36, 6.53, 9.01], [0.78, 12.65, 5.4], [0.84, 13.72, 2.66], [1.17, 7.55, 2.53], [4.29, 10.6, 12.76], [3.79, 12.89, 10.24]], "Te": [[9.5, 2.05, 0.56], [12.48, 8.94, 12.49], [3.68, 2.47, 5.75], [10.15, 5.49, 4.48], [9.73, 14.34, 11.8], [13.03, 2.1, 10.64], [13.3, 4.39, 4.74], [8.6, 5.59, 12.0], [6.46, 3.87, 4.03], [0.94, 6.27, 12.25], [10.86, 9.86, 6.62], [12.79, 12.92, 12.71], [14.57, 2.19, 5.94], [11.32, 1.44, 2.68], [7.66, 1.21, 2.66], [8.91, 14.31, 14.37], [11.23, 5.11, 12.74], [8.35, 5.14, 2.46], [13.68, 13.87, 10.22], [3.04, 4.36, 7.55], [12.63, 8.55, 5.11], [0.49, 3.35, 8.31], [5.38, 3.43, 13.19], [13.91, 6.96, 7.1], [4.36, 2.98, 0.82]]}}, "density": {"method": "The volume that VASP's r²SCAN+rVV10 gave after the learned potential's quench.", "known_error": "It was about 4% under the measured density in 32 chalcogenide glasses and films.", "g_per_cm3": 4.22}, "thermal_conductivity": {"method": "Calculated by the harmonic theory of Allen and Feldman, in r²SCAN+rVV10 without spin, by our plane-wave PAW DFT code. That relaxed the cell's atoms again at its volume, to 0.003 eV/Å, and found its force constants by perturbation theory, at 300 eV and Γ. They were interpolated to 4×4×4 wavevectors, with the long-ranged forces of the Born charges. A mode's diffusivity sums its couplings to the others by the heat flux, and we gave that sum's delta function a Gaussian's standard deviation of 0.39 meV, which is four spacings of the lower half of the modes. The modes have Bose–Einstein statistics, and the structure is frozen at every temperature. Anharmonicity, the long free paths of sound waves, any electrons' heat and a film's interfaces are left out.", "known_error": "It usually reads low, and it failed its check on changes. For about 35 chalcogenide glasses and films at room temperature, it gave a median of about 0.75 of the measured value, and 0.6 to 1.15 for eight in ten. Most bulk selenides read about 0.7, as did Ge₂Sb₂Te₅, the best-measured film, while one laboratory's films and two Te-rich glasses mostly read high. It followed the changes among bulk Ge–Ga–Se glasses, but among like tellurides it did worse than assuming none. Other temperatures are unchecked, and many such glasses soften or crystallise below 600 K.", "at_300_k_w_per_m_k": 0.126, "along_x_y_and_z_at_300_k_w_per_m_k": [0.127, 0.1, 0.151], "by_temperature_w_per_m_k": {"100 K": 0.114, "150 K": 0.12, "200 K": 0.123, "250 K": 0.125, "300 K": 0.126, "400 K": 0.127, "500 K": 0.128, "600 K": 0.128}}, "dielectric_response": {"method": "Perturbation theory in r²SCAN+rVV10 by our DFT code, on one shifted k-point, with the ions' part from the harmonic modes at Γ. One soft mode can dominate that part in a cell.", "known_error": "These weren't checked against measurements, and defect levels in a quenched cell's gap can inflate them. In 99 chalcogenide cells the electronic constant was a median 6% above that of a method in VASP, and the static one 9%.", "electronic_dielectric_constant": 7.16, "static_dielectric_constant": 10.7, "mean_born_charges_e": {"Ge": 2.39, "Se": -1.15, "Si": 2.32, "Te": 0.51}}, "run_times": ["r²SCAN+rVV10 relaxation, perturbation theory with a field and Allen–Feldman sums in our DFT code (100 atoms): 1,289 s on 16 vCPUs (AMD EPYC)."]}